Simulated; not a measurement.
{"formula": "HfRhGa", "space_group": "P-62m", "property": "dilute substitutional solute", "of": {"solute": "In"}, "method": {"name": "r²SCAN supercell, relaxed in a fixed cell and corrected for its strain", "program": "dft", "known_error": "In pure non-magnetic metals, plain r²SCAN missed 22 measured heats of solution by 0.13 eV on average and up to 0.5, 32 changes of volume by 0.6 Å³ and up to 3.8, with transition metals' the worst, and 18 bindings with a vacancy by 0.07 eV and up to 0.2, and all three heats at saturation were 0.3 to 0.7 eV too high; no compound was checked."}, "notes": ["One atom of In took the place of one of Ga or Rh or Hf in a supercell of 54 atoms that repeats every 9.7 Å, and the atoms were relaxed in the fixed cell. Each of four unlike sites was calculated.", "An element's sites are numbered in the order in which the structure lists them.", "The values leave out spin–orbit coupling."], "structure": {"cell": {"a": 7.28, "c": 3.237}, "sites": [["Hf", "3f", 0.3894, 0, 0], ["Rh", "1a", 0, 0, 0], ["Rh", "2d", "1/3", "2/3", 0.5], ["Ga", "3g", 0.7239, 0, 0.5]], "relaxed_in": "r²SCAN", "starting_structure": "a calculated one from the Materials Project"}, "values": {"replaces": "Ga", "heat_of_solution_from_its_element_eV": -0.23, "chemical_potential_of_the_replaced_atom_for_that_heat_from_its_element_eV": -0.73, "heat_of_solution_at_saturation_eV": 0.04, "change_of_volume_Å3_per_solute_atom": 5.6}, "ground_state": {"method": "r²SCAN", "program": "dft", "energy_above_hull_meV_per_atom": 0, "magnetic_order": "none"}, "notes_on_the_results": {"notes": ["Its heat of solution on Ga is −0.23 eV, counted from tetragonal In (space group I4/mmm), so dissolving it gives off heat. That is for the growth of the host that favours the solute most, with a chemical potential, counted from the element at 0 K, of −0.73 eV for Ga, in equilibrium with solid HfRh (structure by analogy). The heat would be 0.54 eV on Rh2, 0.60 eV on Rh1 and 0.61 eV on Hf, in the growth that favours each. So those differences needn't be site preferences. The In prefers the site of Ga to that of Rh2 by 0.88 eV where the host is grown poorest in Ga, the site of Ga to that of Rh2 by 0.44 eV where it is poorest in Rh, and the site of Ga to that of Hf by 0.51 eV where it is poorest in Hf. At saturation the heat on Ga is 0.04 eV, with chemical potentials, counted from the elements at 0 K, of −0.08 eV for In and −0.54 eV for Ga, in equilibrium with solid Hf₂Rh₃In₂ from Alexandria and solid Hf₃Rh₂In₃ (structure by analogy). That heat depends on how stable solid Hf₂Rh₃In₂ and solid Hf₃Rh₂In₃ really are, for which only a predicted structure was used. The higher the heat at saturation, the less dissolves.", "With the In on Ga, relaxing moves the nearest atoms: 4 Rh by 0.02 to 0.27 Å outwards; 6 Hf by 0.05 Å outwards on average. The In ends 0.17 Å off the site, and as nearest neighbours has 4 Rh at 2.70 to 2.79 Å, 6 Hf at 3.01 to 3.09 Å and 3 Ga at 3.20 to 3.23 Å. By the cell's stress and the host's bulk modulus, each atom of In would swell the crystal by 5.6 Å³, or 34% of a mean atom's volume. For the fixed cell's strain, 0.01 eV has been taken off its energy there. The solute is set against the supercell relaxed without it, which lies 0.19 eV under the undistorted crystal. This state has no moments, and no run started with one on the solute.", "On Rh2 the In would change the volume by +9.7 Å³, and has 3 Ga at 2.74 Å, 6 Hf at 2.93 Å and 2 Rh at 3.17 to 3.22 Å. On Rh1 it would change the volume by +10.3 Å³, and has 6 Ga at 2.68 to 2.74 Å, 3 Hf at 3.02 Å and 1 Rh at 3.04 Å. On Hf it would change the volume by +1.0 Å³, and has 5 Rh at 2.77 to 2.83 Å, 6 Ga at 2.95 to 3.12 Å and 2 Hf at 3.16 to 3.24 Å.", "No site between the atoms was calculated. Each cell was relaxed again after the In had been pushed 0.3 Å off its place, so that no symmetry could hold it. That gained no more than 0.02 eV. A lower form may still have been missed. Zero-point motion and the entropy of vibrations are left out."]}, "run_times": {"this_property": ["Choice of a supercell: 2 s on 16 vCPUs (AMD EPYC).", "r²SCAN single point (9 atoms, 1,050 k-points): 36 s on 16 vCPUs (AMD EPYC).", "r²SCAN single point, 13 runs: from 31 s (9 atoms, 1,050 k-points) to 7.2 min (54 atoms, 175 k-points) on 16 vCPUs, summing to 34 min.", "r²SCAN relaxation in a fixed cell, 12 runs (54 atoms, 3×3×3 k-mesh): from 34 s (4 steps) to 3.6 min (5 steps) on 16 vCPUs, summing to 22 min.", "Together these used 15 vCPU-hours.", "Its runs, timed or not, include those on the perfect crystal, but not any shared ones behind its elements' energies and its competing phases."]}}